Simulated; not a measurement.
{"formula": "Ni2RuZnC", "space_group": "P4/mmm", "property": "orbital make-up of the electronic states", "method": {"name": "r²SCAN, with Löwdin's projections of the states", "program": "our DFT code", "known_error": "In our tests on 61 crystals, our DFT code and VASP agreed within 0.05 eV on a centre and 1 point on a share nine times in ten, but another choice of orbitals often changes a share by 10 to 60% of itself, and typically moves a centre by 0.1 eV, or by 0.3 for an early metal's d and 0.7 for a metal's p."}, "notes": ["Our DFT code projects the states on free atoms' orbitals, made orthogonal by Löwdin's method, and our own script averages over energy, so counts and shares are approximate.", "A shell's centre is the mean energy of the middle 80% of its filled states, over all its element's atoms, and its marks are the means around their 10% and 90% points. Its count includes its share of the bonds, so a formally empty shell has one too.", "In our tests against measurement (in arXiv:1505.05245 and arXiv:2007.11150), r²SCAN put the d states of Zn and Cd 1.6 to 3.2 eV too high.", "Energies are from the Fermi level, and states are counted down to −12 eV, or −17 for Zn 3d and C 2p. A shell may have gaps between its marks, so its centre is a mean and needn't be a level. Weight in a distant band can pull a mark far out, and the centre too.", "Densities of states are of both spins, and are converged to about 5%, except beside narrow peaks and in dips. Those at the Fermi level are averaged over about 0.1 eV, so beside a steep edge they take in its tail.", "The rest of the states lies in shells that aren't named, such as most elements' outer s, or in no orbital, as between the atoms. Most metals' empty p shells aren't projected on, so their neighbours' counts and shares take in part of that weight."], "structure": {"cell": {"a": 3.757, "c": 3.952}, "sites": [["Ni", "2e", 0, 0.5, 0.5], ["Ru", "1a", 0, 0, 0], ["Zn", "1c", 0.5, 0.5, 0], ["C", "1b", 0, 0, 0.5]], "relaxed_in": "r²SCAN", "starting_structure": "a calculated one from the Alexandria database"}, "values": {"filled_shells": {"Ni 3d": {"electrons_per_atom": 8.8, "centre_eV": -1.99, "lower_mark_eV": -4.4, "upper_mark_eV": -0.6}, "Ru 4d": {"electrons_per_atom": 7.3, "centre_eV": -2.72, "lower_mark_eV": -6.4, "upper_mark_eV": -0.6}, "Zn 3d": {"electrons_per_atom": 10.0, "centre_eV": -7.01, "lower_mark_eV": -7.3, "upper_mark_eV": -6.5}, "C 2p": {"electrons_per_atom": 3.4, "centre_eV": -5.93, "lower_mark_eV": -7.7, "upper_mark_eV": -3.0}}, "states_at_the_fermi_level_per_eV_per_atom": 0.16, "mean_states_per_eV_per_atom_in_ranges_from_the_fermi_level": {"−1.5 to 0 eV": 1.21, "−0.3 to 0 eV": 0.49, "0 to 0.3 eV": 0.25, "0 to 1.5 eV": 0.39}, "shares_at_the_fermi_level_percent": {"Ni 3d": 59, "Ru 4d": 26, "C 2p": 6, "the rest": 9}, "states_at_the_fermi_level_per_eV_per_atom_of_its_element": {"Ni 3d": 0.23, "Ru 4d": 0.2, "Zn 3d": 0.002, "C 2p": 0.051}}, "ground_state": {"method": "r²SCAN", "program": "our DFT code", "energy_above_hull_meV_per_atom": 93, "magnetic_order": "none"}, "notes_on_the_results": {"notes": ["Within 1.5 eV of the Fermi level the density of states, per eV and atom and averaged over about 0.1 eV, is highest (2.07) at −0.75 eV. It stays above half of that from −2.43 to −0.48 eV, which reaches beyond those 1.5 eV. Within 1.5 eV of the Fermi level it is lowest (0.14) at +0.05 eV."]}, "run_times": {"this_property": ["Our DFT code, r²SCAN single point with density of states (5 atoms, 900 k-points, 5,508-point k-mesh for the density of states): 52 s on 4 vCPUs (Intel Xeon)."]}}